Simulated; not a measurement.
{"material": "amorphous Dy₀.₆Hf₀.₄O₁.₇ on SiGe₃", "family": "amorphous insulators on silicon, germanium and other cubic channels", "design": {"channel": "SiGe3", "host": "Dy", "guest": "Hf", "share": 0.4, "nitrogen": 0}, "what": "one cell of amorphous Dy₀.₆Hf₀.₄O₁.₇", "formula": "Dy22Hf15O63", "method": "Quenched from the melt with the learned potential PET-MAD, which also gave the vibrations, and relaxed with its cell in r²SCAN (our DFT code). The gap with vibrations is from one snapshot, so its difference from the gap at rest is noisy. A gap is at Γ. It passes over one filled level for every 20 anions, and up to as many empty ones that are spread over fewer than ten atoms. The optical permittivity is from r²SCAN in VASP.", "check_against_measurements": {"summary": "This method failed its check, against internal photoemission from one group on 12 channels and photoemission from seven groups on silicon. Between channels, a change in the insulator's conduction edge over the channel's valence edge was 0.68 eV off (root mean square), where 0.5 was allowed and predicting no change gives 0.70. A change of insulator was 0.69 eV off for electrons, against 0.64, and 0.87 for holes, against 0.92. Without silica, both were about twice as far off as predicting no change. Against internal photoemission, the conduction edges of insulators other than silica lay 0.5 eV too low on silicon, on average, and 0.5 eV too high on germanium. Barriers for holes were 0.7 eV too high on average, and Al₂O₃'s and HfO₂'s on silicon 0.9 to 2.3 eV too high. Nine of the alloy channels weren't compared, SiGe among them. The channel's gap, which the barrier for electrons subtracts, is unchecked, as are the density, the permittivity and the bonds.", "properties": {}}, "known_limit": "Where our DFT code holds a lanthanide's 4f shell in the core, it uses pslibrary's PAW files with an added f projector. That projector was set by agreement with VASP, so a repeat in VASP isn't wholly independent.", "caveats": ["The learned potential treated Dy as Y. DFT has Dy with its 4f shell in the core, so the edges leave out any 4f levels.", "By our own rule, a cell is partly crystallised if its cations' strongest Bragg peak is over half a perfect crystal's. Glassy ones have 0.15 to 0.4 of it, and some lie between.", "The hybrid's gaps of these glasses can miss those of real films by about 2 eV either way. Silica's is 9.9 eV against a measured 8.9 (Afanas'ev and Stesmans, 2000)."], "quench_ps": 13.8, "partly_crystallised": false, "density_g_cm3": 8.342, "optical_permittivity_zz": 3.859, "gap_ev": {"r2scan": 4.468, "hse06": 5.46, "dielectric_dependent_pbe0": 6.285, "dielectric_dependent_pbe0_with_vibrations": 5.995}, "cations": {"Dy": {"anions_around": 6.364, "median_bond_angstrom": 2.291}, "Hf": {"anions_around": 5.933, "median_bond_angstrom": 2.086}}, "largest_force_left_ev_angstrom": 0.043, "structure_from_learned_potential": {"lattice_angstrom": [[11.35, 0.0, 0.0], [0.0, 11.35, 0.0], [0.0, 0.0, 11.35]], "sites_fractional": [["Dy", 0.8019, 0.9552, 0.4951], ["Dy", 0.9358, 0.6687, 0.0552], ["Dy", 0.1282, 0.3609, 0.0718], ["Hf", 0.2758, 0.4966, 0.3299], ["Hf", 0.182, 0.6033, 0.8618], ["O", 0.533, 0.242, 0.844], ["O", 0.6288, 0.544, 0.4958], ["Dy", 0.901, 0.3782, 0.8799], ["O", 0.1298, 0.5563, 0.4066], ["O", 0.0395, 0.8314, 0.2889], ["O", 0.2708, 0.4545, 0.9144], ["O", 0.7961, 0.0093, 0.3102], ["O", 0.6118, 0.7442, 0.3899], ["Dy", 0.4335, 0.7477, 0.8084], ["O", 0.2527, 0.6499, 0.7089], ["O", 0.3302, 0.0133, 0.2072], ["O", 0.9603, 0.478, 0.0452], ["O", 0.6313, 0.751, 0.781], ["Hf", 0.3018, 0.7636, 0.5666], ["O", 0.3894, 0.8589, 0.4413], ["Hf", 0.8828, 0.0585, 0.9044], ["O", 0.2678, 0.9803, 0.9526], ["Dy", 0.6484, 0.7872, 0.0091], ["O", 0.6322, 0.8793, 0.5776], ["Dy", 0.9667, 0.1785, 0.6564], ["O", 0.0299, 0.0621, 0.7996], ["Hf", 0.0454, 0.2427, 0.3788], ["Dy", 0.4727, 0.0035, 0.5547], ["O", 0.4243, 0.4166, 0.4166], ["O", 0.5046, 0.1148, 0.0519], ["O", 0.8081, 0.2053, 0.9496], ["O", 0.0162, 0.3009, 0.2138], ["O", 0.5626, 0.0314, 0.7331], ["O", 0.5227, 0.4759, 0.7332], ["O", 0.493, 0.8805, 0.9331], ["Hf", 0.3871, 0.1706, 0.1638], ["Dy", 0.2182, 0.9411, 0.3494], ["O", 0.3062, 0.6942, 0.9579], ["O", 0.8001, 0.7888, 0.1398], ["O", 0.2414, 0.2063, 0.0678], ["Dy", 0.9202, 0.6793, 0.7443], ["O", 0.0461, 0.5076, 0.7771], ["O", 0.0758, 0.2993, 0.5544], ["O", 0.8023, 0.0688, 0.7239], ["O", 0.6536, 0.0854, 0.5071], ["Dy", 0.6302, 0.2665, 0.0137], ["Dy", 0.8013, 0.4425, 0.5454], ["Hf", 0.4644, 0.5148, 0.5645], ["O", 0.4762, 0.3582, 0.1116], ["O", 0.7101, 0.2966, 0.2076], ["Dy", 0.6462, 0.2089, 0.6682], ["O", 0.2999, 0.0836, 0.4683], ["O", 0.7007, 0.5441, 0.2342], ["Dy", 0.3513, 0.8635, 0.0781], ["O", 0.5405, 0.6225, 0.9515], ["O", 0.8382, 0.3214, 0.6961], ["O", 0.0516, 0.2682, 0.9168], ["O", 0.23, 0.4982, 0.1617], ["O", 0.4854, 0.6855, 0.6176], ["Hf", 0.1552, 0.1115, 0.9258], ["Hf", 0.6652, 0.7085, 0.572], ["Hf", 0.6566, 0.557, 0.8354], ["O", 0.8022, 0.6512, 0.9161], ["O", 0.311, 0.4124, 0.61], ["O", 0.2793, 0.1732, 0.816], ["O", 0.2916, 0.7789, 0.241], ["Dy", 0.8647, 0.4242, 0.2154], ["Hf", 0.7509, 0.7024, 0.2849], ["Dy", 0.1227, 0.4781, 0.5948], ["Hf", 0.4463, 0.7345, 0.3128], ["O", 0.363, 0.8829, 0.6827], ["O", 0.2169, 0.3236, 0.3624], ["O", 0.6681, 0.3176, 0.5017], ["O", 0.9678, 0.5996, 0.5633], ["O", 0.0797, 0.0812, 0.3154], ["O", 0.8326, 0.7536, 0.4395], ["O", 0.8871, 0.3476, 0.3941], ["O", 0.0014, 0.0294, 0.0311], ["O", 0.7581, 0.5831, 0.6838], ["Dy", 0.9517, 0.9787, 0.2124], ["Dy", 0.7435, 0.1925, 0.3745], ["Dy", 0.4343, 0.062, 0.8727], ["Hf", 0.3547, 0.2486, 0.4659], ["O", 0.3503, 0.6242, 0.4537], ["O", 0.7127, 0.4216, 0.9239], ["O", 0.0474, 0.7092, 0.9059], ["O", 0.4597, 0.2164, 0.3224], ["O", 0.8321, 0.8296, 0.6653], ["O", 0.7618, 0.9294, 0.9203], ["Dy", 0.3955, 0.5326, 0.0563], ["Dy", 0.5642, 0.4107, 0.284], ["O", 0.4359, 0.5657, 0.2464], ["Dy", 0.3755, 0.3328, 0.7778], ["O", 0.4533, 0.2135, 0.6087], ["Hf", 0.0142, 0.6962, 0.4081], ["Hf", 0.6963, 0.9181, 0.751], ["O", 0.9139, 0.1266, 0.4843], ["O", 0.1448, 0.7987, 0.4989], ["O", 0.9197, 0.6153, 0.2683], ["O", 0.5258, 0.7869, 0.1624]]}, "structure_after_r2scan": {"lattice_angstrom": [[11.156, -0.231, -0.041], [-0.231, 11.463, -0.081], [-0.041, -0.081, 11.307]], "sites_fractional": [["Dy", 0.8011, 0.9643, 0.4949], ["Dy", 0.9424, 0.6678, 0.0589], ["Dy", 0.1235, 0.3517, 0.0662], ["Hf", 0.2729, 0.4913, 0.3286], ["Hf", 0.1819, 0.5966, 0.8629], ["O", 0.5337, 0.2421, 0.8425], ["O", 0.6344, 0.5462, 0.4948], ["Dy", 0.8972, 0.381, 0.877], ["O", 0.1262, 0.5519, 0.4039], ["O", 0.0379, 0.8317, 0.2909], ["O", 0.2681, 0.4499, 0.9133], ["O", 0.7929, 0.0134, 0.3107], ["O", 0.6135, 0.7432, 0.3895], ["Dy", 0.4353, 0.7467, 0.8106], ["O", 0.2499, 0.6444, 0.7077], ["O", 0.3263, 0.0123, 0.2056], ["O", 0.9646, 0.4777, 0.0445], ["O", 0.6353, 0.7548, 0.7896], ["Hf", 0.3062, 0.7607, 0.5664], ["O", 0.3911, 0.8581, 0.4409], ["Hf", 0.8846, 0.0727, 0.9052], ["O", 0.2653, 0.9727, 0.9506], ["Dy", 0.6543, 0.7923, 0.0085], ["O", 0.6307, 0.8804, 0.5782], ["Dy", 0.9741, 0.1842, 0.6622], ["O", 0.0302, 0.0538, 0.7965], ["Hf", 0.0412, 0.2397, 0.3772], ["Dy", 0.4711, 0.005, 0.5561], ["O", 0.4231, 0.4166, 0.4164], ["O", 0.5007, 0.1179, 0.0519], ["O", 0.7998, 0.2129, 0.9479], ["O", 0.0096, 0.2945, 0.2106], ["O", 0.5656, 0.033, 0.7335], ["O", 0.5241, 0.4764, 0.7335], ["O", 0.4964, 0.8833, 0.9349], ["Hf", 0.3837, 0.1705, 0.1646], ["Dy", 0.2155, 0.9379, 0.3493], ["O", 0.3086, 0.6902, 0.9603], ["O", 0.8086, 0.7924, 0.1433], ["O", 0.2358, 0.2015, 0.067], ["Dy", 0.9251, 0.685, 0.7463], ["O", 0.0396, 0.5053, 0.7752], ["O", 0.0804, 0.3023, 0.5523], ["O", 0.8055, 0.0714, 0.7209], ["O", 0.6519, 0.0864, 0.5078], ["Dy", 0.6272, 0.2727, 0.015], ["Dy", 0.8021, 0.4443, 0.5474], ["Hf", 0.4672, 0.5164, 0.565], ["O", 0.4703, 0.3586, 0.1134], ["O", 0.7068, 0.2995, 0.2074], ["Dy", 0.6495, 0.2098, 0.6709], ["O", 0.3004, 0.0815, 0.4674], ["O", 0.6999, 0.5449, 0.2261], ["Dy", 0.354, 0.8627, 0.0785], ["O", 0.5414, 0.6255, 0.9534], ["O", 0.8375, 0.3207, 0.693], ["O", 0.0384, 0.2568, 0.9052], ["O", 0.2258, 0.4915, 0.1603], ["O", 0.4889, 0.685, 0.6201], ["Hf", 0.1562, 0.1, 0.9249], ["Hf", 0.6759, 0.7142, 0.5691], ["Hf", 0.6579, 0.5618, 0.8379], ["O", 0.8069, 0.658, 0.9201], ["O", 0.3118, 0.4098, 0.6096], ["O", 0.2798, 0.1673, 0.8156], ["O", 0.2891, 0.7764, 0.2393], ["Dy", 0.8667, 0.4242, 0.2158], ["Hf", 0.7519, 0.701, 0.2835], ["Dy", 0.1258, 0.4824, 0.5943], ["Hf", 0.4451, 0.7343, 0.3116], ["O", 0.3661, 0.88, 0.6855], ["O", 0.2171, 0.3173, 0.3579], ["O", 0.6632, 0.319, 0.5008], ["O", 0.9692, 0.6023, 0.5648], ["O", 0.0747, 0.0781, 0.3181], ["O", 0.8347, 0.7532, 0.4414], ["O", 0.8857, 0.3502, 0.3939], ["O", 0.9997, 0.0349, 0.033], ["O", 0.7605, 0.5862, 0.6872], ["Dy", 0.9454, 0.9715, 0.2096], ["Dy", 0.7367, 0.1951, 0.3725], ["Dy", 0.4354, 0.0603, 0.8713], ["Hf", 0.3557, 0.2475, 0.4667], ["O", 0.3503, 0.6215, 0.4541], ["O", 0.7113, 0.428, 0.9246], ["O", 0.0541, 0.7062, 0.9083], ["O", 0.463, 0.2172, 0.3232], ["O", 0.8292, 0.8269, 0.6633], ["O", 0.7646, 0.939, 0.9218], ["Dy", 0.3955, 0.5321, 0.0571], ["Dy", 0.5638, 0.4123, 0.2849], ["O", 0.4349, 0.5655, 0.2475], ["Dy", 0.3764, 0.329, 0.7757], ["O", 0.4525, 0.2141, 0.6112], ["Hf", 0.0154, 0.6941, 0.41], ["Hf", 0.6978, 0.9209, 0.7513], ["O", 0.9108, 0.1348, 0.4879], ["O", 0.1474, 0.7959, 0.4998], ["O", 0.9198, 0.6149, 0.2675], ["O", 0.5286, 0.7878, 0.1632]]}, "run_times": ["r²SCAN and HSE06 on the channel's crystal in our DFT code (8 atoms): 227 s on 16 vCPUs (AMD EPYC).", "melt, quench and vibrations of the glass with PET-MAD, 6 runs (100 atoms): 856 to 1,541 s each on 4 vCPUs (AMD EPYC, Intel Xeon).", "r²SCAN relaxation of the glass in our DFT code, 6 runs (100 atoms): 119 to 404 s each on 16 vCPUs (AMD EPYC, Intel Xeon).", "levels of the glass in our DFT code, once with HSE06 and twice with dielectric-dependent PBE0, 6 runs (100 atoms): 365 to 754 s each on 16 vCPUs (AMD EPYC).", "melt and quench of the insulator on the channel with PET-MAD, 10 runs (220 atoms): 492 to 1,207 s each on 16 vCPUs (AMD EPYC, Intel Xeon).", "r²SCAN relaxation of the stack in our DFT code, 10 runs (220 atoms): 220 to 451 s each on 16 vCPUs (AMD EPYC)."]}